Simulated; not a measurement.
{"formula": "RaMn2As2", "space_group": "I4/mmm", "property": "magnetocrystalline anisotropy and orbital moments", "method": {"name": "r²SCAN with spin–orbit coupling, in the projected form, by second variation", "program": "dft", "known_error": "On insulators with first-row d³ or high-spin d⁵ ions in our tests, it missed the measured anisotropy by up to 0.35 meV per magnetic atom. On eight of those in the DFT code, second variation missed by up to 0.13 meV, which was half of that crystal's measured value, and gave the wrong sign for one with a tiny anisotropy. r²SCAN has no unique form for spins that can tilt. On 60 random magnets with small cells, in the DFT code but with older PAW data and coarser k-meshes, the spin–orbit part in its multicollinear form, which we trust less, differed from the projected form's by a median of 21%, and had the other sign for 6. In the projected form, second variation came within 10% of self-consistent runs for 56 of the 58 of those that had both."}, "notes": ["In the calculated order, spins are opposed in all of the Mn–Mn pairs at 2.96 Å and in none at 4.18 Å. The real crystal's pattern can be another.", "With so heavy an element, second variation can be a third off a self-consistent result.", "The anisotropy is for 0 K, and includes the dipolar energy. We haven't tested the orbital moments against measurements.", "The remaining notes are on the crystal's structure and ground state.", "Nearly all the compounds of Ra from which the hull is built are copies of like elements' compounds, so a missing competing phase is likelier than usual.", "Without a U, the gap in r²SCAN+rVV10 of a compound with moments on an open d shell can be several times too narrow.", "r²SCAN+rVV10 can choose the wrong magnetic order, or give one to a crystal that really has none."], "caution": "Some of these results are doubtful; see the notes after them.", "values": {"anisotropy_constant_MJ_per_m3": 0.37, "anisotropy_energy_meV_per_magnetic_atom": 0.14, "easy_axis": "c", "direction_is_clear_of_the_known_error": false, "orbital_moments_μB": {"spins along c": {"Mn": 0.016}, "spins along a": {"Mn": 0.013}}}, "structure": {"cell": {"a": 4.182, "c": 13.655}, "sites": [["Ra", "2a", 0, 0, 0], ["Mn", "4d", 0, 0.5, 0.25], ["As", "4e", 0, 0, 0.3568]], "relaxed_in": "r²SCAN+rVV10", "starting_structure": "a guess, made by putting other elements into another crystal's structure, with its cell estimated from like compounds, by learned potentials and a fit to DFT's volumes"}, "ground_state": {"method": "r²SCAN+rVV10", "program": "dft", "energy_above_hull_meV_per_atom": 0, "magnetic_order": "antiferromagnetic"}, "notes_on_the_results": {"notes": ["Spin–orbit coupling is added to the collinear state by second variation. In r²SCAN the spin moments within atomic spheres are Mn ±3.95 μB. Without spin–orbit coupling, and on a rough k-mesh, the gap is about 0.7 eV.", "The easy axis comes out as c. Spins at right angles to it, along a, cost 0.138 meV per magnetic atom more, so K = 0.371 MJ/m³, to within about 0.010 from the k-points and their smearing. In our tests on insulators semilocal functionals have missed by as much as this K, so which direction is easiest is in some doubt.", "In meV per magnetic atom, the energy along a less that along c is made of +0.070 from spin–orbit coupling in second variation and +0.069 from the dipolar fields between the atoms (without a sample's shape). Half the change in each element's spin–orbit energy is Ra −0.007, Mn +0.057, As +0.024. That splits what two elements cause together equally between them, and would add up to the first part if second order were exact.", "Orbital moments are means over a site's atoms, projected on orthogonalised (Löwdin) atomic orbitals, in second variation, and positive where parallel to the atom's spin.", "The dipolar part is summed over the spin density of the run without spin–orbit coupling. It leaves out each atom's field on itself, taking an atom to be all the points that lie nearest to it. With touching spheres as the atoms, it would be +0.071 meV per magnetic atom, in place of +0.069.", "In its projected form, r²SCAN sees the spin density only along the direction that is being tested, so a tilt of the spins away from that direction has no exchange field.", "The finest k-mesh has 3,969 points, with a smearing of 0.05 eV. The directions are compared by their free energies at that smearing. The PAW data and the cutoff, of 528 eV, are the defaults of the DFT code."]}, "run_times": {"this_property": ["r²SCAN single point (5 atoms, 147 k-points, spin-polarised): 12 s on 4 vCPUs (Intel Xeon).", "NumPy and SciPy, dipolar sum over the spin density: 4 s on 4 vCPUs (Intel Xeon).", "r²SCAN single point with force-theorem magnetic anisotropy, continued from the converged state, 2 runs (5 atoms, 147 k-points, spin-polarised): 83 s (1,176-point k-mesh for the non-self-consistent bands) and 2.8 min (3,969-point k-mesh for the non-self-consistent bands) on 4 vCPUs (Intel Xeon).", "Together these used 18 vCPU-minutes."]}}